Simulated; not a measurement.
{"formula": "AgNpO2(SeO3)", "space_group": "P-1", "property": "Bader charges", "method": {"name": "r²SCAN+U (U = 1 eV on Np), with Bader's analysis of the density", "program": "our DFT code", "known_error": "In our tests on over 100 crystals, our DFT code's and VASP's mean charges of an element differed by 0.01 e in the median, and by about 0.3 e at most, in perchlorates, where our DFT code's match a calculation with all the electrons."}, "notes": ["Sites are numbered by element in the order of the structure's list, and are given only where an element's atoms differ by 0.05 e or more.", "A Bader charge is not an oxidation state: in a salt it's usually smaller, and in an alloy it also counts how the atoms share the space.", "Our own script averages the atoms' charges, and gives any maximum of the density on a bond between two like atoms of a non-metal or metalloid to those atoms.", "The values leave out spin–orbit coupling.", "The remaining notes are on the crystal's structure and ground state.", "The ground state's moments on neptunium are the spins alone, without the orbital moments that spin–orbit coupling brings. The real moments on neptunium, and their order, may be quite different, or they may vanish.", "With spin–orbit coupling a gap in r²SCAN+U is usually too narrow, so it needn't be nearer the real one than the gap without.", "r²SCAN+U can choose the wrong magnetic order, or give one to a crystal that really has none."], "caution": "The crystal's structure or ground state is in some doubt; see the notes after the results.", "values": {"mean_charges_e": {"Ag": 0.7, "Np": 2.75, "Se": 2.06, "O": -1.1}, "charges_of_unlike_sites_e": {"O1": -1.15, "O2": -1.14, "O3": -1.15, "O4": -1.14, "O5": -1.14, "O6": -1.15, "O7": -1.04, "O8": -1.03, "O9": -1.05, "O10": -1.02}, "mean_basin_volumes_Å3": {"Ag": 18.4, "Np": 15.6, "Se": 15.7, "O": 13.9}}, "structure": {"cell": {"a": 7.157, "b": 8.39, "c": 8.369, "alpha": 89.42, "beta": 77, "gamma": 76.95}, "sites": [["Ag", "2i", 0.1089, 0.0974, 0.1024], ["Ag", "2i", 0.1893, 0.0228, 0.5038], ["Np", "2i", 0.3827, 0.2842, 0.7637], ["Np", "2i", 0.495, 0.7575, 0.7573], ["Se", "2i", 0.0921, 0.6319, 0.6169], ["Se", "2i", 0.1515, 0.7156, 0.1556], ["O", "2i", 0.0859, 0.1782, 0.7737], ["O", "2i", 0.1095, 0.5162, 0.7806], ["O", "2i", 0.1476, 0.2555, 0.3291], ["O", "2i", 0.1996, 0.7854, 0.6591], ["O", "2i", 0.2172, 0.8315, 0.9894], ["O", "2i", 0.261, 0.7905, 0.2901], ["O", "2i", 0.3606, 0.2622, 0.9898], ["O", "2i", 0.41, 0.3002, 0.5381], ["O", "2i", 0.4789, 0.9815, 0.723], ["O", "2i", 0.4952, 0.4634, 0.2176]], "relaxed_in": "r²SCAN+U (U = 1 eV on Np)", "starting_structure": "a measured one from the Crystallography Open Database"}, "ground_state": {"method": "r²SCAN+U", "program": "our DFT code", "energy_above_hull_meV_per_atom": 0, "magnetic_order": "ferromagnetic"}, "notes_on_the_results": {"notes": ["The remaining notes are on the crystal's structure and ground state.", "The ground state's band edges weren't searched for again with spin–orbit coupling, so its gap with that may be too wide."]}, "run_times": {"this_property": ["Our DFT code, r²SCAN+U single point with Bader charges (32 atoms, 96 k-points, spin-polarised): 3.8 min on 16 vCPUs (AMD EPYC)."]}}